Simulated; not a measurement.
{"material": "amorphous SiO₂/largely crystalline HfO₂ with an oxide layer of 75% Mg and 25% Sc", "family": "dipole layers between amorphous silica and largely crystalline hafnia", "design": {"dopant": "Mg", "codopant": "Sc", "share": 25}, "added_cations_1e14_per_cm2": {"Mg": 5.44, "Sc": 1.81}, "method": "Learned potentials made this structure. NEP89 quenched the two films, and PET-MAD relaxed them, and then, with every mass set to 25 u, melted the middle of the stack at 5000 K, held it at 3200 K for 4.5 ps, cooled it to 1400 K in 9 ps and then to 100 K, and relaxed it. r²SCAN at 500 eV (PAW, Γ point, dipole correction) then relaxed it for up to 12 steps, towards 0.12 eV/Å. Atoms tagged 0 stayed where the potentials put them, and those tagged 2 moved as one body. The undoped stacks' and crystalline oxides' values were calculated beforehand in the DFT code, with the same PAW files. A threshold shift is the vacuum step of a blank, which is the same stack with a layer of HfO₂, less this stack's.", "check_against_measurements": "This method missed its check: for six elements, differences between mean shifts were 0.32 V off, where 0.25 was allowed and predicting no change gives 0.44. That supports a large change's direction, and not its size. The other quantities are unchecked. Measured with Sc alone, in other stacks: −0.05 V for a whole film of its oxide, with fixed charge taken out (Adachi et al., ECS Transactions 11(4), 157, 2007).", "limits": "There is no silicon channel, gate metal or fixed charge, and the layer was put at the interface by hand. The potentials have no explicit long-range electrostatics. PET-MAD's energies favour large dipoles more than r²SCAN's do, so it probably exaggerates differences between layers. The slab's free faces can set its gap. The melt's height is fixed by an assumed volume for each oxide, which the added thickness mostly repeats.", "note": "This is one small glass. Its step scatters from glass to glass by 0.6 to 1.2 V, depending on the layer, so only the mean of many is a prediction. A state's shares are as the DFT code divides it among the atoms, and another division would give other shares.", "zero_of_the_shifts": "The blank only adds HfO₂ to HfO₂, which should shift nothing, yet its vacuum step lies 0.26 ± 0.05 V from that of the stack with no layer, for an unknown cause. So the zero of these shifts is unsure by about that much, and those from the blank were mostly more negative than the measured ones.", "threshold_shift_of_all_cells_V": {"mean": -0.385, "standard_error": 0.079, "cells": 128, "mean_from_the_stack_with_no_layer": -0.121}, "r2SCAN": {"vacuum_step_hafnia_less_silica_eV": -0.028, "slab_gap_eV": 3.922, "highest_filled_state_shares": {"Si": 0.02, "O": 0.95, "Hf": 0.0, "Mg": 0.02, "Sc": 0.0}, "lowest_empty_state_shares": {"Si": 0.17, "O": 0.63, "Hf": 0.06, "Mg": 0.07, "Sc": 0.08}, "threshold_shift_V": -1.577, "largest_force_left_eV_per_angstrom": 0.614, "dopants": {"Mg": {"effective_coordination_number": 3.91, "oxygen_bond_angstrom": 2.03, "share_of_its_oxygens_on_Si": 0.47, "share_of_its_oxygens_on_Hf": 0.53}, "Sc": {"effective_coordination_number": 3.98, "oxygen_bond_angstrom": 2.012, "share_of_its_oxygens_on_Si": 0.67, "share_of_its_oxygens_on_Hf": 0.33}}, "Si_O_Si_bridges": 40, "oxygens_on_one_Si": 16, "O_O_bonds": 0}, "structure_from_the_learned_potentials": {"cell_angstrom": [10.5, 10.5, 28.0], "elements": "Si Si O O Si O O Si O Si Si Si O O O O Si Si O O O O Si O O O O O Si O Si O O O O O Si O Si O Si O O O O O O O O O Si O Si Si Si Si O Si O O O O O Si Si O O O O O O Si O Hf O Hf O O O O O O O O O Hf O Hf Hf O O O O O O Hf Hf O Hf Hf O O O O O O Hf Hf O Hf Hf Hf O O Hf O Hf O O Hf O Hf O O Hf Hf O Hf O O O O O O Hf O O O O Hf O Hf O O O O O O O O Mg O O O Mg Mg Mg Mg Mg Sc Sc", "tags": "01100001000110100010110101011010010101101011100000010111000111101101010122212111112121121221121211112112222111212221222222221211222111221122111111111111111111111", "positions_angstrom": [[4.136, 7.156, 6.274], [6.651, 1.526, 11.771], [7.538, 2.519, 10.803], [8.192, 3.64, 8.592], [0.783, 10.255, 5.926], [3.46, 0.611, 8.958], [5.888, 6.121, 8.492], [4.204, 6.38, 11.669], [10.328, 5.417, 7.87], [1.398, 2.364, 6.419], [1.23, 7.497, 5.845], [3.152, 10.467, 13.203], [10.363, 8.771, 11.638], [1.045, 3.868, 5.995], [1.743, 4.021, 9.666], [9.166, 0.664, 8.791], [3.33, 0.616, 7.35], [4.938, 7.411, 8.889], [3.173, 6.694, 12.831], [4.761, 0.127, 6.811], [9.133, 0.884, 14.931], [5.622, 5.88, 12.419], [5.347, 4.935, 7.47], [4.497, 9.505, 13.4], [4.253, 4.158, 8.379], [4.848, 2.165, 17.124], [7.31, 9.97, 7.027], [1.219, 7.177, 9.936], [0.263, 8.574, 10.121], [4.71, 5.647, 6.154], [8.169, 3.872, 10.186], [0.608, 2.029, 7.8], [0.932, 1.259, 5.29], [0.486, 1.836, 10.396], [3.703, 7.352, 7.832], [3.783, 5.188, 10.709], [5.804, 9.42, 7.095], [3.752, 2.644, 10.52], [7.226, 6.216, 12.009], [8.168, 1.87, 6.645], [0.226, 0.966, 9.07], [9.794, 10.191, 6.522], [7.368, 0.145, 12.191], [5.431, 0.729, 10.865], [0.796, 9.967, 9.417], [0.265, 6.257, 5.401], [1.03, 7.616, 7.474], [5.348, 8.243, 6.027], [2.071, 10.156, 6.944], [5.714, 8.797, 8.599], [7.937, 3.423, 7.018], [9.701, 4.095, 10.787], [8.584, 0.428, 7.269], [0.725, 3.387, 10.793], [3.378, 3.997, 9.745], [9.078, 9.805, 15.404], [6.418, 3.913, 6.842], [10.377, 4.962, 6.308], [2.784, 7.264, 5.417], [4.634, 7.548, 10.538], [7.261, 7.822, 11.872], [7.468, 5.261, 10.679], [8.08, 5.536, 13.214], [0.256, 6.779, 8.639], [3.865, 1.043, 10.474], [1.575, 4.127, 15.607], [2.973, 2.084, 6.721], [9.584, 7.82, 9.176], [0.846, 8.879, 5.074], [10.283, 9.562, 16.52], [8.918, 4.305, 6.064], [8.832, 2.248, 15.74], [3.607, 0.323, 22.861], [10.227, 7.32, 21.398], [6.093, 2.071, 21.098], [8.744, 5.336, 18.815], [6.09, 5.57, 21.105], [2.004, 9.468, 13.808], [10.161, 0.582, 19.191], [1.556, 5.877, 17.966], [4.108, 9.786, 16.731], [3.21, 1.282, 14.078], [0.842, 9.069, 21.106], [9.754, 5.118, 17.063], [0.839, 5.571, 21.111], [0.476, 7.36, 17.091], [9.555, 7.334, 18.816], [2.314, 2.072, 22.49], [3.752, 9.16, 18.652], [8.855, 3.82, 22.866], [8.816, 2.076, 20.902], [7.43, 0.521, 18.701], [6.033, 8.849, 18.071], [3.569, 2.078, 20.906], [7.189, 6.218, 17.873], [10.226, 3.821, 21.395], [3.492, 2.05, 18.744], [2.265, 3.68, 18.93], [0.856, 3.841, 17.479], [8.638, 1.995, 18.801], [6.092, 9.07, 21.103], [4.358, 5.131, 17.096], [10.051, 3.757, 19.266], [3.567, 9.069, 20.909], [3.605, 3.82, 22.864], [8.813, 5.57, 20.91], [2.313, 5.569, 22.495], [0.962, 0.248, 17.773], [2.015, 7.247, 15.552], [7.834, 8.09, 17.72], [2.312, 9.069, 22.493], [6.051, 0.271, 17.311], [8.855, 0.323, 22.856], [8.854, 7.32, 22.868], [7.562, 9.069, 22.491], [9.02, 7.362, 16.201], [10.23, 0.321, 21.389], [6.414, 3.819, 22.916], [3.564, 5.57, 20.908], [7.564, 2.072, 22.486], [3.604, 7.32, 22.863], [4.98, 0.321, 21.392], [6.416, 0.322, 22.916], [1.164, 3.819, 22.922], [2.281, 5.612, 14.408], [7.562, 5.569, 22.493], [1.729, 8.751, 17.933], [3.416, 5.457, 18.772], [1.167, 0.322, 22.916], [1.164, 7.323, 22.926], [6.414, 7.321, 22.918], [9.121, 3.546, 14.804], [4.869, 0.407, 19.158], [2.432, 0.328, 19.104], [4.976, 3.82, 21.391], [8.816, 9.067, 20.908], [4.79, 3.81, 19.261], [0.444, 6.063, 13.64], [0.842, 2.072, 21.103], [4.976, 7.318, 21.392], [7.633, 9.657, 16.215], [5.925, 3.926, 17.334], [4.211, 7.274, 19.215], [2.017, 1.916, 17.113], [7.477, 3.722, 18.711], [3.853, 4.27, 14.313], [2.985, 0.26, 11.564], [6.114, 2.481, 12.934], [7.416, 2.121, 16.566], [9.9, 2.219, 17.054], [2.996, 2.654, 15.324], [9.364, 8.955, 14.085], [6.621, 4.603, 15.56], [1.083, 3.634, 12.326], [8.393, 5.522, 15.554], [5.792, 9.306, 11.955], [3.341, 8.834, 15.169], [0.598, 8.187, 13.426], [8.619, 9.213, 12.344], [9.934, 4.472, 13.155], [5.72, 4.184, 13.844]]}, "structure_after_r2SCAN": {"cell_angstrom": [10.5, 10.5, 28.0], "elements": "Si Si O O Si O O Si O Si Si Si O O O O Si Si O O O O Si O O O O O Si O Si O O O O O Si O Si O Si O O O O O O O O O Si O Si Si Si Si O Si O O O O O Si Si O O O O O O Si O Hf O Hf O O O O O O O O O Hf O Hf Hf O O O O O O Hf Hf O Hf Hf O O O O O O Hf Hf O Hf Hf Hf O O Hf O Hf O O Hf O Hf O O Hf Hf O Hf O O O O O O Hf O O O O Hf O Hf O O O O O O O O Mg O O O Mg Mg Mg Mg Mg Sc Sc", "tags": "01100001000110100010110101011010010101101011100000010111000111101101010122212111112121121221121211112112222111212221222222221211222111221122111111111111111111111", "positions_angstrom": [[4.136, 7.156, 6.274], [6.705, 1.52, 11.775], [7.599, 2.491, 10.785], [8.192, 3.64, 8.592], [0.783, 10.255, 5.926], [3.46, 0.611, 8.958], [5.888, 6.121, 8.492], [4.227, 6.393, 11.624], [10.328, 5.417, 7.87], [1.398, 2.364, 6.419], [1.23, 7.497, 5.845], [3.204, 10.383, 13.076], [10.426, 8.783, 11.639], [1.045, 3.868, 5.995], [1.77, 4.046, 9.582], [9.166, 0.664, 8.791], [3.33, 0.616, 7.35], [4.938, 7.411, 8.889], [3.128, 6.726, 12.701], [4.761, 0.127, 6.811], [9.243, 0.626, 14.69], [5.663, 5.971, 12.366], [5.347, 4.935, 7.47], [4.517, 9.368, 13.212], [4.253, 4.158, 8.379], [4.896, 2.044, 16.68], [7.31, 9.97, 7.027], [1.229, 7.163, 9.925], [0.287, 8.571, 10.118], [4.71, 5.647, 6.154], [8.198, 3.853, 10.177], [0.608, 2.029, 7.8], [0.932, 1.259, 5.29], [0.524, 1.849, 10.378], [3.703, 7.352, 7.832], [3.851, 5.183, 10.674], [5.804, 9.42, 7.095], [3.711, 2.632, 10.526], [7.261, 6.258, 11.922], [8.168, 1.87, 6.645], [0.229, 0.963, 9.068], [9.794, 10.191, 6.522], [7.41, 0.121, 12.153], [5.456, 0.776, 10.861], [0.795, 9.962, 9.393], [0.265, 6.257, 5.401], [1.03, 7.616, 7.474], [5.348, 8.243, 6.027], [2.071, 10.156, 6.944], [5.714, 8.797, 8.599], [7.937, 3.423, 7.018], [9.745, 4.088, 10.734], [8.584, 0.428, 7.269], [0.785, 3.405, 10.728], [3.396, 3.991, 9.741], [9.127, 9.6, 15.308], [6.418, 3.913, 6.842], [10.377, 4.962, 6.308], [2.784, 7.264, 5.417], [4.642, 7.57, 10.511], [7.342, 7.846, 11.734], [7.488, 5.242, 10.642], [8.092, 5.576, 13.139], [0.256, 6.779, 8.639], [3.88, 1.036, 10.466], [1.705, 3.924, 15.291], [2.973, 2.084, 6.721], [9.594, 7.821, 9.182], [0.846, 8.879, 5.074], [10.366, 9.407, 16.376], [8.918, 4.305, 6.064], [8.919, 2.047, 15.418], [3.876, 0.172, 22.494], [10.495, 7.169, 21.03], [6.362, 1.92, 20.73], [8.905, 5.459, 18.492], [6.359, 5.419, 20.738], [2.034, 9.462, 13.745], [10.378, 0.501, 18.84], [1.845, 5.698, 17.55], [4.295, 9.733, 16.372], [3.385, 1.256, 13.815], [1.11, 8.918, 20.738], [9.995, 5.15, 16.692], [1.108, 5.42, 20.744], [0.62, 7.226, 16.998], [10.355, 7.07, 18.871], [2.582, 1.92, 22.122], [3.953, 9.028, 18.338], [9.124, 3.668, 22.499], [9.085, 1.925, 20.535], [7.73, 0.282, 18.34], [6.07, 8.815, 17.828], [3.838, 1.927, 20.538], [7.498, 6.805, 18.846], [10.495, 3.67, 21.027], [3.632, 1.924, 18.426], [2.453, 3.563, 18.635], [1.005, 3.751, 17.198], [8.826, 1.928, 18.48], [6.36, 8.919, 20.735], [4.61, 5.001, 16.791], [10.212, 3.669, 18.901], [3.836, 8.918, 20.542], [3.873, 3.669, 22.497], [9.082, 5.419, 20.542], [2.581, 5.418, 22.127], [1.189, 0.104, 17.457], [2.125, 7.113, 15.275], [7.972, 8.545, 18.114], [2.581, 8.918, 22.126], [6.098, 0.193, 16.903], [9.124, 0.172, 22.489], [9.122, 7.17, 22.5], [7.83, 8.918, 22.123], [8.909, 7.334, 16.651], [10.498, 0.17, 21.022], [6.683, 3.668, 22.548], [3.833, 5.419, 20.54], [7.832, 1.92, 22.119], [3.873, 7.169, 22.495], [5.248, 0.17, 21.024], [6.685, 0.172, 22.548], [1.433, 3.668, 22.554], [2.328, 5.469, 14.201], [7.83, 5.418, 22.125], [2.01, 8.65, 17.538], [3.623, 5.32, 18.436], [1.435, 0.171, 22.548], [1.432, 7.172, 22.558], [6.682, 7.17, 22.551], [9.159, 3.265, 14.409], [5.093, 0.373, 18.785], [2.627, 0.183, 18.813], [5.244, 3.669, 21.023], [9.084, 8.916, 20.54], [5.026, 3.606, 18.891], [0.388, 6.005, 13.602], [1.11, 1.921, 20.735], [5.245, 7.167, 21.024], [7.666, 9.564, 16.024], [6.074, 3.697, 17.027], [4.35, 7.142, 18.837], [2.145, 1.802, 16.836], [7.716, 3.745, 18.253], [4.052, 4.31, 14.098], [2.984, 0.147, 11.444], [6.242, 2.499, 12.942], [7.468, 1.955, 16.223], [9.978, 2.143, 16.71], [3.22, 2.575, 15.108], [9.362, 8.581, 14.084], [6.898, 4.702, 15.468], [1.197, 3.718, 12.229], [8.532, 5.828, 15.327], [5.86, 9.291, 11.819], [3.434, 8.645, 14.948], [0.718, 8.07, 13.39], [8.686, 9.198, 12.369], [9.952, 4.418, 13.023], [5.942, 4.278, 13.756]]}, "run_times": ["melt and quench of 2 cells with the learned potential PET-MAD, 64 runs (161 atoms): 1,972 to 5,791 s each on 4 vCPUs (AMD EPYC, Intel Xeon).", "r²SCAN relaxation, 128 runs (161 atoms): 85 to 767 s each on 16 vCPUs (AMD EPYC, Intel Xeon).", "HSE06 single point, 4 runs (161 atoms): 411 to 1,130 s each on 16 vCPUs (AMD EPYC, Intel Xeon)."]}